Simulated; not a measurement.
{"formula": "CuUSn2S5", "space_group": "Cmc2_1", "property": "Mössbauer parameters", "of": {"nucleus": "119Sn"}, "method": {"name": "r²SCAN+rVV10", "program": "dft", "known_error": "In our tests its isomer shifts missed 27 measured ones by 0.12 mm/s on average, and its splittings were typically a quarter off, and too large for tin(II)."}, "notes": ["The parameters are for atoms at rest. Velocities are for the γ ray of 23.87 keV. The splitting has the sign of eQVzz, for the excited level's tabulated quadrupole moment Q of −132 mb (Stone, IAEA, INDC(NDS)-0833, 2021). A site's number counts its element's sites in the structure's order.", "The hyperfine field rests on the calculated magnetic order, leaves out its orbital and dipolar parts, and isn't given as a value. At Sb in Pd₂MnSb it was 15% too large (Phys. Rev. C 13, OSTI 7362589).", "The isomer shift is against CaSnO₃ or SnO₂, from the density at the nucleus by a straight line that is fitted to the measured shifts of 27 sites. How well it ranks similar crystals hasn't been tested.", "Spin–orbit coupling is left out, which can move the gradients at and beside U and Sn. In our tests it moved some heavy elements' by next to nothing, and Bi's in Bi₂Se₃ by over half.", "The gradients are those of the magnetic state, whose order, uneven filling of the orbitals or slight distortion can give a site a gradient or an asymmetry that the structure's symmetry forbids.", "The remaining notes are on the crystal's structure and ground state.", "A partly filled 5f shell has several states in r²SCAN, and a calculation can end in one that is up to 0.1 eV per atom above the lowest, with another gap and another ranking of the magnetic orders.", "The ground state's moments on uranium are the spins alone, without the orbital moments that spin–orbit coupling brings. The real moments on uranium, and their order, may be quite different, or they may vanish.", "r²SCAN puts the filled 5f levels of uranium too high and the empty ones too low, so the real gap may be much wider than r²SCAN's.", "r²SCAN+rVV10 can choose the wrong magnetic order, or give one to a crystal that really has none."], "caution": "The crystal's structure or ground state is in some doubt; see the notes after the results.", "values": {"sites": {"Sn1": {"isomer_shift_mm_per_s": 3.66, "quadrupole_splitting_mm_per_s": -0.8, "Vzz_1e21_V_per_m2": 9.05, "asymmetry": 0.62, "Vzz_axis": "at 79° to its shortest bond (to S)", "contact_hyperfine_field_T": null}, "Sn2": {"isomer_shift_mm_per_s": 3.4, "quadrupole_splitting_mm_per_s": -1.43, "Vzz_1e21_V_per_m2": 16.3, "asymmetry": 0.6, "Vzz_axis": "at 81° to its shortest bond (to S)", "contact_hyperfine_field_T": null}}, "mean_isomer_shift_mm_per_s": 3.53}, "structure": {"cell": {"a": 3.956, "b": 17.716, "c": 12.004}, "sites": [["Cu", "4a", 0, 0.071, 0], ["U", "4a", 0, 0.295, 0.4261], ["Sn", "4a", 0, 0.3784, 0.797], ["Sn", "4a", 0, 0.4138, 0.169], ["S", "4a", 0, 0.0088, 0.1667], ["S", "4a", 0, 0.1456, 0.4429], ["S", "4a", 0, 0.1934, 0.0671], ["S", "4a", 0, 0.2241, 0.781], ["S", "4a", 0, 0.4417, 0.4005]], "relaxed_in": "r²SCAN+rVV10", "starting_structure": "a calculated one from the Alexandria database"}, "ground_state": {"method": "r²SCAN+rVV10", "program": "dft", "energy_above_hull_meV_per_atom": 64, "magnetic_order": "antiferromagnetic"}, "notes_on_the_results": {"notes": ["At Sn1 the calculation gives a contact hyperfine field of size 1.7 T.", "At Sn2 the calculation gives a contact hyperfine field of size 9.1 T.", "By Löwdin's projections, Sn1's valence shell holds 1.86 s and 1.61 p electrons, of which the p orbital along the axis of Vzz holds 0.48 electrons, and the two across it 0.57 each on average; Sn2's valence shell holds 1.81 s and 1.70 p electrons, of which the p orbital along the axis of Vzz holds 0.48 electrons, and the two across it 0.61 each on average. These counts move charge from anions to cations, so they compare only between sites with like neighbours, and to about 0.03 electron. In our tests an imbalance of under 0.2 electron followed the gradient poorly. In a few test crystals an s electron was worth about +3.6 mm/s of shift, and a p electron −0.4.", "The remaining notes are on the crystal's structure and ground state.", "The crystal's relaxation moved far from the starting structure."]}, "run_times": {"this_property": ["r²SCAN+rVV10 single point with electric field gradients, 2 runs (36 atoms, spin-polarised): 7.0 min (72 k-points) and 9.6 min (120 k-points) on 16 vCPUs (Intel Xeon).", "r²SCAN+rVV10 single point (36 atoms, 120 k-points, spin-polarised): 15 min on 16 vCPUs (Intel Xeon).", "Together these used 8.3 vCPU-hours."]}}